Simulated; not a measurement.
{"formula": "C", "space_group": "Immm", "property": "electric field gradients and quadrupole couplings", "method": {"name": "r²SCAN+rVV10", "program": "dft", "known_error": "In our tests on 74 crystals, 83 quadrupole couplings of various elements lay typically 10% from the measured ones, and within 25% four times in five, though small ones can be far off."}, "notes": ["The gradients are for atoms at rest. Vzz is the tensor's principal value of largest size. A site's number counts its element's sites in the structure's order.", "The remaining notes are on the crystal's structure and ground state.", "The measured crystal that matches it was made under high pressure, and may be only metastable at normal pressure.", "A real form can lie above another if it is made at high pressure or temperature. DFT can also misrank two forms, as r²SCAN puts rutile above anatase, and hcp Co above bcc."], "caution": "The crystal's structure or ground state is in some doubt; see the notes after the results.", "values": {"sites": {"C1": {"Vzz_1e21_V_per_m2": 0.51, "asymmetry": 0.35, "Vzz_axis": "at 87° to its shortest bond (to C)"}, "C2": {"Vzz_1e21_V_per_m2": 2.28, "asymmetry": 0.21, "Vzz_axis": "at 82° to its shortest bond (to C)"}, "C3": {"Vzz_1e21_V_per_m2": 0.65, "asymmetry": 0.5, "Vzz_axis": "at 87° to its shortest bond (to C)"}, "C4": {"Vzz_1e21_V_per_m2": 2.29, "asymmetry": 0.23, "Vzz_axis": "at 83° to its shortest bond (to C)"}, "C5": {"Vzz_1e21_V_per_m2": 1.97, "asymmetry": 0.48, "Vzz_axis": "at 89° to its shortest bond (to C)"}, "C6": {"Vzz_1e21_V_per_m2": 1.72, "asymmetry": 0.24, "Vzz_axis": "at 82° to its shortest bond (to C)"}, "C7": {"Vzz_1e21_V_per_m2": 2.03, "asymmetry": 0.51, "Vzz_axis": "at 88° to its shortest bond (to C)"}, "C8": {"Vzz_1e21_V_per_m2": 2.05, "asymmetry": 0.41, "Vzz_axis": "at 85° to its shortest bond (to C)"}, "C9": {"Vzz_1e21_V_per_m2": 2.08, "asymmetry": 0.38, "Vzz_axis": "at 85° to its shortest bond (to C)"}}}, "structure": {"cell": {"a": 9.003, "b": 9.104, "c": 15.003}, "sites": [["C", "8l", 0, 0.0871, 0.053], ["C", "8m", 0.4229, 0, 0.2719], ["C", "8n", 0.4119, 0.412, 0], ["C", "16o", 0.0802, 0.2477, 0.1704], ["C", "16o", 0.1302, 0.1648, 0.0961], ["C", "16o", 0.1574, 0.3723, 0.1985], ["C", "16o", 0.166, 0.1597, 0.4222], ["C", "16o", 0.2133, 0.0807, 0.3491], ["C", "16o", 0.2477, 0.2855, 0.451]], "relaxed_in": "r²SCAN+rVV10", "starting_structure": "a measured one from the Crystallography Open Database"}, "ground_state": {"method": "r²SCAN+rVV10", "program": "dft", "energy_above_hull_meV_per_atom": 426, "magnetic_order": "none"}, "notes_on_the_results": {"notes": ["By Löwdin's projections, C2's p orbital along the axis of Vzz holds 0.98 electrons, and the two across it 1.02 each on average; C4's p orbital along the axis of Vzz holds 0.98 electrons, and the two across it 1.02 each on average; C9's p orbital along the axis of Vzz holds 1.00 electrons, and the two across it 1.02 each on average. These counts move charge from anions to cations, so they compare only between sites with like neighbours, and to about 0.03 electron. In our tests an imbalance of under 0.2 electron followed the gradient poorly.", "The remaining notes are on the crystal's structure and ground state.", "Another structure of this formula, a measured one (COD 1200018) in space group R-3m, lies 426 meV per atom below the crystal.", "At its size, the gap in r²SCAN+rVV10 is typically 20 to 40% too narrow, by our tests, and can be under half the real one."]}, "run_times": {"this_property": ["r²SCAN+rVV10 single point with electric field gradients (60 atoms, 72 k-points): 20 s on 16 vCPUs (AMD EPYC).", "r²SCAN+rVV10 single point (60 atoms, 72 k-points): 32 s on 16 vCPUs (AMD EPYC).", "Together these used 14 vCPU-minutes."]}}